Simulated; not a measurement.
{"formula": "Ac2PtZn3", "space_group": "Pmm2", "property": "orbital make-up of the electronic states", "method": {"name": "r²SCAN, with Löwdin's projections of the states", "program": "our DFT code", "known_error": "In our tests on 61 crystals, our DFT code and VASP agreed within 0.05 eV on a centre and 1 point on a share nine times in ten, but another choice of orbitals often changes a share by 10 to 60% of itself, and typically moves a centre by 0.1 eV, or by 0.3 for an early metal's d and 0.7 for a metal's p."}, "notes": ["Our DFT code projects the states on free atoms' orbitals, made orthogonal by Löwdin's method, and our own script averages over energy, so counts and shares are approximate.", "A shell's centre is the mean energy of the middle 80% of its filled states, over all its element's atoms, and its marks are the means around their 10% and 90% points. Its count includes its share of the bonds, so a formally empty shell has one too.", "In our tests against measurement (in arXiv:1505.05245 and arXiv:2007.11150), r²SCAN put the d states of Zn and Cd 1.6 to 3.2 eV too high.", "Energies are from the Fermi level, and states are counted down to −12 eV, or −17 for Ac 6d and Zn 3d. A shell may have gaps between its marks, so its centre is a mean and needn't be a level. Weight in a distant band can pull a mark far out, and the centre too.", "Densities of states are of both spins, and are converged to about 5%, except beside narrow peaks and in dips. Those at the Fermi level are averaged over about 0.1 eV, so beside a steep edge they take in its tail.", "The rest of the states lies in shells that aren't named, such as most elements' outer s, or in no orbital, as between the atoms. Most metals' empty p shells aren't projected on, so their neighbours' counts and shares take in part of that weight.", "The d shell of Ac is wide enough to take in part of the neighbours' states, so its weight in the filled states and at the Fermi level can be too high.", "The f shell of Ac is empty in the free atom, so its count is mixed in from other states, and its weight in the filled states and at the Fermi level depends much on the projection.", "These states are calculated without spin–orbit coupling, which would split Pt 5d."], "values": {"filled_shells": {"Ac 6d": {"electrons_per_atom": 2.6, "centre_eV": -2.48, "lower_mark_eV": -6.0, "upper_mark_eV": -0.3}, "Ac 5f": {"electrons_per_atom": 0.5, "centre_eV": -2.31, "lower_mark_eV": -5.7, "upper_mark_eV": -0.3}, "Pt 5d": {"electrons_per_atom": 9.0, "centre_eV": -3.31, "lower_mark_eV": -4.3, "upper_mark_eV": -2.4}, "Zn 3d": {"electrons_per_atom": 9.9, "centre_eV": -7.45, "lower_mark_eV": -7.7, "upper_mark_eV": -7.1}}, "states_at_the_fermi_level_per_eV_per_atom": 0.66, "mean_states_per_eV_per_atom_in_ranges_from_the_fermi_level": {"−1.5 to 0 eV": 0.49, "−0.3 to 0 eV": 0.56, "0 to 0.3 eV": 0.75, "0 to 1.5 eV": 0.75}, "shares_at_the_fermi_level_percent": {"Ac 6d": 55, "Ac 5f": 9, "Pt 5d": 3, "Zn 3d": 1, "the rest": 32}, "states_at_the_fermi_level_per_eV_per_atom_of_its_element": {"Ac 6d": 1.08, "Ac 5f": 0.19, "Pt 5d": 0.12, "Zn 3d": 0.008}}, "structure": {"cell": {"a": 4.165, "b": 4.526, "c": 7.874}, "sites": [["Ac", "1a", 0, 0, 0], ["Ac", "1b", 0, 0.5, 0.4682], ["Pt", "1c", 0.5, 0, 0.3179], ["Zn", "1c", 0.5, 0, 0.6545], ["Zn", "1d", 0.5, 0.5, 0.1444], ["Zn", "1d", 0.5, 0.5, 0.8125]], "relaxed_in": "r²SCAN", "starting_structure": "a calculated one from the Alexandria database"}, "ground_state": {"method": "r²SCAN", "program": "our DFT code", "energy_above_hull_meV_per_atom": 8, "magnetic_order": "none"}, "notes_on_the_results": {"notes": ["Within 1.5 eV of the Fermi level the density of states, per eV and atom and averaged over about 0.1 eV, is highest (1.02) at +0.45 eV. It stays above half of that from −1.03 to +1.43 eV. Within 1.5 eV of the Fermi level it is lowest (0.22) at the lower end of that range."]}, "run_times": {"this_property": ["Our DFT code, r²SCAN single point with density of states (6 atoms, 360 k-points, 2,160-point k-mesh for the density of states): 37 s on 16 vCPUs (Intel Xeon)."]}}